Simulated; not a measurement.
{"formula": "Li2PbIrCl8", "space_group": "P2/m", "property": "relaxed structure and formation energy", "method": {"name": "r²SCAN", "program": "our DFT code", "known_error": "On oxides and halides in our tests, it missed measured formation enthalpies by 0.07 eV per atom and volumes by 1% on average. Its competing phases and elements may have used any of our builds. Put on one zero, their energies agreed within 0.13 meV per atom in nine of ten, but about one magnetic run in fifty ended in another state."}, "notes": ["The values with spin–orbit coupling rest on a further run, with no atom moved. All the others leave it out. In our tests on six compounds, our DFT code and VASP differed by 0.01 eV per atom on average in the coupling's effect on the formation energy.", "The hull is built from a list of measured and predicted phases of these elements, in the same method. Most of those were relaxed by a learned potential and then loosely by DFT, which in a few left the potential's cell as it was.", "In our tests the cohesive energies of 22 transition metals missed by 0.4 eV per atom on average, and a compound carries its elements' errors in proportion.", "Without spin–orbit coupling, which lowers free atoms of Tl, Pb, Bi and Po, the cohesive energy is too high.", "The states at the Fermi level are averaged over about 0.1 eV.", "A label such as Cl1 counts that element's sites, in the structure's order.", "The formation energy is relative to bcc Li, fcc Pb, fcc Ir and Cl₂ molecules.", "Our list of phases has no other structure of this formula, so none was compared."], "caution": "Some of these results are doubtful; see the notes after them.", "values": {"formation_energy_eV_per_atom": -1.234, "energy_above_hull_meV_per_atom": 70, "cohesive_energy_eV_per_atom": 3.19, "band_gap_eV": 0.0, "states_at_fermi_level_per_eV_per_atom": 0.31, "unenhanced_sommerfeld_coefficient_mJ_per_K2_per_mol_of_atoms": 0.73, "density_g_per_cm3": 4.11, "volume_Å3_per_atom": 23.45, "magnetic_order": "none", "formation_energy_with_spin_orbit_eV_per_atom": -1.219, "band_gap_with_spin_orbit_eV": 0.0, "states_at_fermi_level_with_spin_orbit_per_eV_per_atom": 0.35, "dimensions_of_bonding": 3, "is_polar": false, "nearest_neighbours_Å": {"Ir–Cl": 2.34, "Li–Cl": 2.52, "Pb–Cl": 2.68}, "neighbours": {"Li": "6 Cl (2 at 2.52, 2 at 2.58 and 2 at 2.73 Å) [LiCl₆ octahedron, angles 71 to 101°]", "Pb": "6 Cl (2 at 2.68 and 4 at 2.81 Å) [PbCl₆ octahedron, angles 72 to 108°]", "Ir": "6 Cl (4 at 2.34 and 2 at 2.37 Å) [IrCl₆ octahedron]", "Cl1": "2 Li at 2.52 Å and 1 Pb at 2.68 Å", "Cl2": "1 Ir at 2.37 Å and 2 Li at 2.58 Å", "Cl3": "1 Ir at 2.34 Å, 1 Li at 2.73 Å and 1 Pb at 2.81 Å"}, "shortest_distances_of_other_pairs_Å": {"Li–Li": 3.73, "Pb–Ir": 3.92}, "lowest_mixture_of_other_formulas": [{"formula": "PbIrCl6", "space_group": "C2/c", "share_of_atoms": 0.667, "formation_energy_eV_per_atom": -0.92, "structure_is_by_analogy": true}, {"formula": "LiCl", "space_group": "Fm-3m", "share_of_atoms": 0.333, "formation_energy_eV_per_atom": -2.071, "structure_is_from": "the Materials Project"}], "energy_above_that_mixture_meV_per_atom": 70}, "structure": {"cell": {"a": 5.85, "b": 7.847, "c": 6.137, "beta": 92.87}, "sites": [["Li", "2i", 0, 0.2621, 0], ["Pb", "1g", 0.5, 0, 0.5], ["Ir", "1h", 0.5, 0.5, 0.5], ["Cl", "2m", 0.1947, 0, 0.1598], ["Cl", "2n", 0.2426, 0.5, 0.1886], ["Cl", "4o", 0.2803, 0.2893, 0.6599]], "relaxed_in": "r²SCAN", "before_relaxation": {"source": "a calculated one from the Alexandria database", "space_group": "P2/m", "cell": {"a": 5.999, "b": 7.929, "c": 6.264, "beta": 94.48}, "sites": [["Li", "2i", 0, 0.2581, 0], ["Pb", "1g", 0.5, 0, 0.5], ["Ir", "1h", 0.5, 0.5, 0.5], ["Cl", "2m", 0.1945, 0, 0.1575], ["Cl", "2n", 0.2371, 0.5, 0.1936], ["Cl", "4o", 0.2893, 0.291, 0.6586]]}}, "notes_on_the_results": {"notes": ["DFT reaches this structure both by itself and after a learned potential has taken the relaxation's first steps. No distortion of lower symmetry was looked for, except any that an order of spins or orbitals brings, so the crystal may be unstable against one.", "Through its 6 Cl, Li shares edges with 2 Li, and corners with 4 Pb and 4 Ir. Through its 6 Cl, Pb shares edges with 2 Ir, and corners with 8 Li. Through its 6 Cl, Ir shares edges with 2 Pb, and corners with 8 Li.", "No lower state came from starting with parallel or opposed spins.", "Its Fermi level lies about 0.4 eV below a gap of about 1.6 eV, with 1 hole between them for every 12 atoms.", "In our runs, under 1% of the halogen-rich crystals that began from a measured structure were metals without moments. So the real crystal may distort, split its valences or take moments, and have a gap, though HSE06 seldom opened one in such a metal's own structure."]}, "run_times": {"relaxation_and_ground_state": ["The learned potential PET-MAD, first guess at the structure, which DFT may not use (12 atoms): 15 s on 4 vCPUs (AMD EPYC).", "Our DFT code, r²SCAN single point, 8 runs (12 atoms): from 7 s (64 k-points, light settings) to 86 s (72 k-points, spin-polarised, light settings) on 4 vCPUs (Intel Xeon), summing to 3.1 min.", "Our DFT code, r²SCAN single point, 5 runs: from 10 s (24 atoms, 36 k-points, spin-polarised, light settings) to 20 s (12 atoms, 320 k-points) on 16 vCPUs (Intel Xeon), summing to 80 s.", "Our DFT code, r²SCAN relaxation, 4 runs (12 atoms): from 7 s (144 k-points, 2 steps) to 73 s (144 k-points, spin-polarised, 11 steps) on 16 vCPUs (Intel Xeon), summing to 2.5 min.", "Our DFT code, r²SCAN single point with band energies (12 atoms, 168 k-points, bands at 232 k-points): 11 s on 16 vCPUs (Intel Xeon).", "Our DFT code, r²SCAN single point with density of states (12 atoms, 64 k-points, 512-point k-mesh for the density of states): 34 s on 16 vCPUs (Intel Xeon).", "Our DFT code, r²SCAN+SOC single point with density of states (12 atoms, 64 k-points, 512-point k-mesh for the density of states): 50 s on 16 vCPUs (Intel Xeon).", "Together these used 1.7 vCPU-hours."]}}